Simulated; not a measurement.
{"formula": "Cu2ZnGeSe2S2", "space_group": "Pmn2_1", "property": "Seebeck coefficient against doping and temperature", "of": {"carriers": "electrons"}, "method": {"name": "Boltzmann equation at a constant relaxation time, on r²SCAN's bands with spin–orbit coupling", "program": "The DFT code and BoltzTraP2 26.3.1", "known_error": "In our tests on 18 doped crystals with gaps under 1 eV in r²SCAN, it missed 76 measured coefficients by 24 μV/K in the median, and nine in ten by under 100."}, "notes": ["BoltzTraP2 interpolated the bands from 118 k-points that symmetry leaves distinct, and misses further points near the edges by about 2 meV.", "Each mass is that of one parabolic band with as many electrons and the same conductivity or Seebeck coefficient. Those are of the electrons alone, and count the undoped crystal's own among them.", "The values without an axis are for grains of all orientations side by side.", "While one sign of carrier conducts, the coefficient depends on how the relaxation time changes with energy, and not on its length. The second set of values has scattering in proportion to the density of states, which in doped crystals missed measurements by more, nearly always falling short, and sometimes had the wrong sign.", "Doping only moves the Fermi level in the static crystal's bands, which is crude at 10²¹ per cm³. Phonon drag and polarons are left out, and whether the crystal can be so doped or so heated isn't calculated.", "The remaining notes are on the crystal's structure and ground state.", "r²SCAN puts Cu's and Ag's filled d levels too high, so such a compound's gap is typically 0.6 to 1.1 eV too narrow, and can close."], "caution": "Some of these results are doubtful; see the notes after them.", "values": {"net_doping_per_cm3": [1e+18, 1e+19, 1e+20, 1e+21], "seebeck_coefficient_microvolt_per_K": {"300 K": [-243, -91, -61, null], "600 K": [-354, -184, -116, null], "900 K": [-346, -284, -172, -94]}, "seebeck_coefficient_with_scattering_by_density_of_states_microvolt_per_K": {"300 K": [-187, -45, 44, null], "600 K": [-274, -97, 32, null], "900 K": [-310, -160, -8, 48]}, "seebeck_coefficient_by_axis_microvolt_per_K": {"a": {"300 K": [-245, -93, -74, null], "600 K": [-364, -198, -142, null], "900 K": [-342, -314, -206, -115]}, "b": {"300 K": [-242, -90, -56, null], "600 K": [-349, -178, -98, null], "900 K": [-347, -264, -141, -46]}, "c": {"300 K": [-242, -89, -47, null], "600 K": [-348, -175, -90, null], "900 K": [-350, -260, -138, -68]}}, "conductivity_over_relaxation_time_1e18_per_ohm_m_s": {"300 K": [0.18, 1.6, 8.9, null], "600 K": [0.15, 1.3, 7.8, null], "900 K": [0.17, 0.95, 6.4, 32]}, "conductivity_over_relaxation_time_by_axis_1e18_per_ohm_m_s": {"a": {"300 K": [0.2, 1.8, 12, null], "600 K": [0.17, 1.6, 11, null], "900 K": [0.21, 1.2, 9.3, 61]}, "b": {"300 K": [0.15, 1.3, 6.8, null], "600 K": [0.12, 1.1, 5.8, null], "900 K": [0.13, 0.73, 4.5, 15]}, "c": {"300 K": [0.2, 1.7, 8.4, null], "600 K": [0.16, 1.4, 7.0, null], "900 K": [0.16, 0.91, 5.5, 19]}}, "undoped_seebeck_coefficient_microvolt_per_K": {"600 K": -366, "900 K": -253}, "undoped_seebeck_coefficient_with_scattering_by_density_of_states_microvolt_per_K": {"600 K": -521, "900 K": -346}, "undoped_seebeck_coefficient_by_axis_microvolt_per_K": {"a": {"600 K": -248, "900 K": -210}, "b": {"600 K": -442, "900 K": -280}, "c": {"600 K": -462, "900 K": -294}}, "undoped_conductivity_over_relaxation_time_1e18_per_ohm_m_s": {"600 K": 0.0084, "900 K": 0.11}, "undoped_conductivity_over_relaxation_time_by_axis_1e18_per_ohm_m_s": {"a": {"600 K": 0.011, "900 K": 0.15}, "b": {"600 K": 0.0064, "900 K": 0.082}, "c": {"600 K": 0.008, "900 K": 0.1}}, "undoped_carriers_of_each_sign_per_cm3": {"600 K": 4.6e+16, "900 K": 8.7e+17}, "fermi_level_above_the_conduction_band_bottom_eV": {"300 K": [0.0, 0.1, 0.31, null], "600 K": [-0.08, 0.07, 0.27, null], "900 K": [-0.17, -0.01, 0.21, 0.47]}, "conductivity_mass_in_electron_masses": {"300 K": [0.15, 0.18, 0.32, null], "600 K": [0.19, 0.21, 0.36, null], "900 K": [0.28, 0.3, 0.44, 0.89]}, "seebeck_mass_in_electron_masses": {"300 K": [0.14, 0.15, 0.45, null], "600 K": [0.17, 0.19, 0.46, null], "900 K": [0.28, 0.31, 0.54, 1.1]}, "highest_power_factor_over_relaxation_time_1e10_W_per_m_K2_s": {"300 K": 6.0, "600 K": 17, "900 K": 29}, "doping_at_that_power_factor_per_cm3": {"300 K": 8e+20, "600 K": 8e+20, "900 K": 7e+20}, "seebeck_coefficient_at_that_power_factor_microvolt_per_K": {"300 K": -42, "600 K": -77, "900 K": -109}, "with_a_coefficient_of_at_least_100_microvolt_per_K": {"highest_power_factor_over_relaxation_time_1e10_W_per_m_K2_s": {"300 K": 1.4, "600 K": 14}, "doping_at_that_power_factor_per_cm3": {"300 K": 4e+18, "600 K": 2e+20}, "seebeck_coefficient_at_that_power_factor_microvolt_per_K": {"300 K": -137, "600 K": -100}}, "gap_of_these_bands_eV": 0.62}, "structure": {"cell": {"a": 7.672, "b": 6.646, "c": 6.309}, "sites": [["Cu", "4b", 0.249, 0.1895, 0], ["Zn", "2a", 0, 0.3541, 0.485], ["Ge", "2a", 0, 0.6616, 0.9889], ["Se", "4b", 0.2479, 0.8385, 0.1195], ["S", "2a", 0, 0.3431, 0.1126], ["S", "2a", 0, 0.6768, 0.6288]], "relaxed_in": "r²SCAN", "starting_structure": "a calculated one from the Materials Project"}, "ground_state": {"method": "r²SCAN", "program": "dft", "energy_above_hull_meV_per_atom": 7, "magnetic_order": "none"}, "notes_on_the_results": {"notes": ["The undoped crystal's own electrons and holes change the coefficient by 10 μV/K or more up to 10¹⁸ per cm³ at 900 K, and the second set's often at heavier doping and lower temperature too. Those values hang on the gap, and on giving electrons and holes the same relaxation time. r²SCAN usually makes a gap too narrow. HSE06 gives these bands a gap of 1.45 eV.", "The bands have a gap of 0.62 eV, against a gap of 0.62 eV without spin–orbit coupling.", "Within 0.3 eV of their bottom, the conduction bands have minima at Γ (one valley) and at a point near k = (0, 0, 0.35) (2 valleys, 0.27 eV higher). Here k is in the reciprocal axes of the conventional cell. Valleys with a barrier of under 15 meV between them count as one.", "The undoped values hang on the gap, and the coefficient above all on the assumption that electrons and holes have the same relaxation time. At 600 K they hold only for a perfect crystal, since a real one's defects can outnumber so few carriers. At 300 K the gap is too wide for the sums to give them.", "A null Seebeck coefficient at one doping is where the Fermi level would lie over 0.5 eV beyond the gap, which wasn't calculated.", "The highest power factor is sought among the dopings of 10¹⁷ to 10²¹ per cm³ that give the coefficient the carriers' own sign, and leave the Fermi level within 0.5 eV of the gap. At 300 K it is still rising at one of those limits. At 300 and 600 K its coefficient is under 100 μV/K in size, so the carriers' own conduction of heat would leave a poor thermoelectric.", "The remaining notes are on the crystal's structure and ground state.", "Learned potentials relaxed some other structures of this formula and put them higher, and DFT didn't calculate them, so one may still be lower."]}, "run_times": {"this_property": ["r²SCAN+SOC single point with band energies, 4 runs (16 atoms, 72 k-points): from 36 s (bands at 14 k-points) to 70 s (bands at 36 k-points) on 16 vCPUs (AMD EPYC), summing to 3.6 min.", "BoltzTraP2, band interpolation and Boltzmann transport (16 atoms, 20 bands, 118 irreducible k-points): 9 s on 4 vCPUs (Intel Xeon).", "BoltzTraP2, band interpolation and search for valleys (16 atoms, 20 bands, 118 irreducible k-points): 6 s on 4 vCPUs (Intel Xeon).", "Together these used 59 vCPU-minutes."]}}